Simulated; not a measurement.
{"material": "Ho on InP(001)", "family": "semiconductors under one contact", "design": {"semiconductor": "InP", "face": "(001)", "contact": "Ho"}, "name": "Ho on InP(001)", "semiconductor": "InP", "semiconductor_face": "(001)", "contact": "Ho", "contact_structure": "hcp", "contact_space_group": "P6_3/mmc", "spin": "none, so any magnetic order is left out", "terminating_element": null, "segregated_element": null, "method": "Periodic cells of alternating semiconductor and contact, each with two interfaces and its own orientation of the contact, which takes the strain. The learned potential PET-MAD chose each cell's endings and arrangement. Our DFT code then relaxed all but the semiconductor's middle in r²SCAN (PAW, 480 eV). A barrier joins r²SCAN's Fermi level to the bulk's HSE06 band edges through the electrostatic potential in that middle, with spin–orbit coupling in the valence edge. It and the interface energy are means of the cell's two interfaces. The interface energy is against the bulk semiconductor and the strained contact, whose strain energy is the learned potential's, at the chemical potentials given, which are in the middle of any range that is left free, and against the pure element for any added atoms. That with no reservoir has each cell at the potentials that favour it least, of those that the two crystals allow. A relaxation has settled once its forces are under 0.12 eV/Å and the next step promises under 0.03 eV, or once they are under 0.35 eV/Å and two steps have gained under 0.03 eV.", "check_against_measurements": {"summary": "The calculated electron barriers were compared with 84 published values, for cleanly laid metals and a few silicides on 16 semiconductors, and their difference between two semiconductors under one contact was 0.42 eV off (root mean square), or 0.38 eV without two partly finished cases. Diamond, SiC, GaN and ZnO were then set aside, as their barriers had been 0.6 to 1.2 eV off in separate checks of changing the contact, and on the other eleven it was 0.30 eV off, against 0.58 eV for predicting none, with barriers that were 0.16 eV too low on average, and nearly 0.4 eV on ZnS, ZnTe and CdTe. The difference between two contacts on one III–V crystal was worse than predicting none, and so was that between two nitrides or other such compounds on Si or Ge. On Ge, counting a later comparison, six of the seven contacts that were calculated under 0.35 eV measure 0.49 to 0.60. The ordered alloys, InAs, GaSb, AlSb, AlP, BP, BAs, BeTe, CdSe, the polar faces of CdS, compound contacts on any of these but Si and Ge, hole barriers, interface energies and the effect of changing the face are unchecked.", "properties": {"electron barrier": {"bar": "missed, with an error in a change of 0.42 eV, against a bar of 0.40 and 1.50 for predicting no change, once two partly finished cases are counted", "least_change_taken_as_resolved": "0.45 eV"}}, "failed": {"a barrier's change between two contacts on one III–V crystal": "an error in a change of 0.22 eV, against a bar of 0.40 and 0.17 for predicting no change", "a barrier's change between two nitrides or other such compounds on Si or Ge": "an error in a change of 0.36 eV, against a bar of 0.40 and 0.26 for predicting no change"}}, "known_limit": "Where our DFT code holds a lanthanide's 4f shell in the core, it uses pslibrary's PAW files with an added f projector. That projector was set by agreement with VASP, so a repeat in VASP isn't wholly independent.", "notes": ["the 4f electrons of Ho are held in the core, as for a trivalent atom", "every interface is clean and at 0 K; the search lets the outer 3 to 4 Å of each crystal mix, which for a reactive metal can take up most or all of the contact, as that may be only 11 Å thick", "the search is short and can miss the lowest arrangement, and the barriers have no image lowering or band bending", "the k-mesh is shifted to leave out the zone's centre, so states at a band's very edge aren't sampled; a negative barrier means that the Fermi level lies in the band, and its size is rough", "VASP supplied the band edges' small steps from the k-mesh to the true extrema, and the spin–orbit shift", "the learned potential was given Y in place of Ho"], "caution": "Some of these results are doubtful; see the notes after them.", "electron_barrier_eV": 0.03, "hole_barrier_eV": 1.31, "hse06_band_gap_eV": 1.34, "interface_energy_J_per_m2": -3.95, "interface_energy_with_no_reservoir_J_per_m2": -3.61, "values_are": "means over the cells", "cells_without_a_result": 0, "barrier_standard_error_eV": 0.16, "barrier_standard_error_is": "from the difference between a cell's two interfaces", "chemical_potentials_against_the_elements_eV": {"In": -0.38, "P": -0.38, "Ho": 0.0}, "cells": [{"contact_face": "(0001)", "contact_strains_percent": [-1.8, -5.5], "area_angstrom2": 52.3, "formula": "Ho30In24P30", "electron_barrier_eV": 0.03, "hole_barrier_eV": 1.31, "interface_energy_J_per_m2": -3.95, "rough_electron_barriers_at_the_semiconductors_upper_and_lower_faces_from_the_field_in_its_middle_eV": [-0.13, 0.19], "k_mesh": [6, 4, 1], "largest_force_eV_per_angstrom": 0.077, "relaxation_settled": true, "thickest_mixed_layer_angstrom": 6.5, "contact_atoms": 30, "contact_atoms_over_3.6_angstrom_from_the_semiconductors": 3, "structure_from_the_learned_potential": {"lattice_angstrom": [[4.174, 4.174, 0.0], [-8.349, 4.174, 0.0], [2.192, -2.378, 43.181]], "species": ["P", "P", "Ho", "Ho", "Ho", "Ho", "Ho", "P", "P", "P", "Ho", "Ho", "Ho", "In", "Ho", "In", "In", "P", "P", "P", "In", "In", "In", "P", "P", "P", "In", "In", "In", "P", "P", "P", "In", "In", "In", "P", "P", "P", "In", "In", "In", "P", "P", "P", "In", "In", "In", "P", "P", "P", "In", "In", "In", "P", "P", "P", "In", "In", "Ho", "Ho", "Ho", "P", "P", "P", "P", "Ho", "Ho", "Ho", "Ho", "Ho", "Ho", "In", "Ho", "Ho", "Ho", "Ho", "Ho", "Ho", "Ho", "Ho", "Ho", "Ho", "Ho", "Ho"], "cartesian_positions_angstrom": [[-3.734, 2.32, -17.734], [-0.617, 1.5, -16.996], [-5.212, 3.921, -15.892], [3.924, 3.179, -15.662], [-1.7, 4.471, -16.648], [-2.815, 1.329, -15.26], [0.387, 2.301, -14.346], [-6.834, 3.972, -13.628], [-3.052, 3.607, -13.825], [2.544, 4.139, -13.148], [-4.746, 5.608, -12.76], [-1.206, 5.814, -13.23], [-7.971, 4.381, -11.064], [0.464, 3.528, -11.362], [-2.452, 2.313, -11.264], [-2.202, 5.967, -10.312], [-5.591, 6.193, -9.926], [2.161, 4.439, -9.116], [-6.293, 4.016, -8.729], [-2.095, 3.866, -8.908], [-4.086, 4.122, -7.333], [4.115, 4.246, -7.31], [0.035, 4.198, -7.512], [-4.193, 6.264, -5.927], [0.02, 2.172, -5.912], [-4.172, 2.026, -5.904], [-2.087, 2.087, -4.428], [-2.087, 6.262, -4.428], [-6.262, 6.262, -4.428], [-2.087, 4.174, -2.952], [-6.262, 4.174, -2.952], [2.087, 4.174, -2.952], [4.174, 4.174, -1.476], [0.0, 4.174, -1.476], [-4.174, 4.174, -1.476], [0.0, 2.087, 0.0], [-4.174, 2.087, 0.0], [-4.174, 6.262, 0.0], [-2.087, 6.262, 1.476], [2.087, 2.087, 1.476], [-2.087, 2.087, 1.476], [-6.262, 4.174, 2.952], [2.087, 4.174, 2.952], [-2.087, 4.174, 2.952], [0.0, 4.174, 4.428], [-4.174, 4.174, 4.428], [0.0, 0.0, 4.428], [-4.176, 2.087, 5.901], [-4.183, 6.268, 5.925], [0.007, 2.079, 5.922], [2.085, 2.088, 7.407], [-2.099, 2.037, 7.353], [-2.077, 6.314, 7.357], [1.991, 4.189, 8.922], [-6.183, 4.159, 8.921], [-2.069, 4.176, 8.924], [-0.03, 4.519, 10.527], [-4.132, 3.864, 10.47], [-1.683, 1.933, 11.022], [-2.462, 6.44, 11.088], [-6.25, 6.28, 11.088], [-4.17, 8.358, 11.512], [-2.079, 6.256, 13.859], [-2.128, 2.129, 13.761], [-6.248, 6.256, 13.94], [-0.014, 4.176, 13.929], [-4.167, 4.183, 13.791], [-4.208, 8.388, 14.128], [-1.966, 6.265, 16.608], [-2.373, 2.248, 16.434], [-5.904, 5.855, 16.615], [-4.423, 8.556, 17.569], [-3.529, 4.111, 18.918], [0.12, 3.898, 18.014], [-4.069, 4.661, 22.161], [-4.646, 1.126, 20.96], [2.533, 2.609, 19.993], [-6.806, 3.474, 20.036], [-1.128, 1.788, 20.561], [-1.192, 5.889, 24.296], [-1.968, 2.453, 24.026], [0.604, -0.09, 23.435], [-4.8, 5.248, 25.296], [1.345, 3.257, 23.106]]}, "structure_relaxed_in_r2scan": {"lattice_angstrom": [[4.174, 4.174, 0.0], [-8.349, 4.174, 0.0], [1.953, -2.437, 42.685]], "species": ["P", "P", "Ho", "Ho", "Ho", "Ho", "Ho", "P", "P", "P", "Ho", "Ho", "Ho", "In", "Ho", "In", "In", "P", "P", "P", "In", "In", "In", "P", "P", "P", "In", "In", "In", "P", "P", "P", "In", "In", "In", "P", "P", "P", "In", "In", "In", "P", "P", "P", "In", "In", "In", "P", "P", "P", "In", "In", "In", "P", "P", "P", "In", "In", "Ho", "Ho", "Ho", "P", "P", "P", "P", "Ho", "Ho", "Ho", "Ho", "Ho", "Ho", "In", "Ho", "Ho", "Ho", "Ho", "Ho", "Ho", "Ho", "Ho", "Ho", "Ho", "Ho", "Ho"], "cartesian_positions_angstrom": [[-3.674, 2.336, -17.63], [-0.477, 1.502, -16.892], [-5.063, 3.894, -15.754], [4.044, 3.086, -15.686], [-1.575, 4.555, -16.597], [-2.614, 1.418, -15.202], [0.781, 2.265, -14.511], [-6.805, 3.931, -13.616], [-3.131, 3.534, -13.644], [2.52, 4.053, -13.078], [-4.728, 5.565, -12.691], [-1.261, 5.705, -13.24], [-7.953, 4.289, -11.138], [0.427, 3.393, -11.429], [-2.495, 2.256, -11.164], [-1.829, 6.105, -10.334], [-5.671, 6.195, -9.925], [2.092, 4.421, -9.089], [-6.362, 4.036, -8.719], [-2.116, 3.966, -8.953], [-4.125, 4.137, -7.38], [4.061, 4.239, -7.302], [-0.021, 4.19, -7.51], [-4.2, 6.253, -5.911], [0.003, 2.171, -5.895], [-4.176, 2.046, -5.911], [-2.087, 2.087, -4.428], [-2.087, 6.262, -4.428], [-6.262, 6.262, -4.428], [-2.087, 4.174, -2.952], [-6.262, 4.174, -2.952], [2.087, 4.174, -2.952], [4.174, 4.174, -1.476], [0.0, 4.174, -1.476], [-4.174, 4.174, -1.476], [0.0, 2.087, 0.0], [-4.174, 2.087, 0.0], [-4.174, 6.262, 0.0], [-2.087, 6.262, 1.476], [2.087, 2.087, 1.476], [-2.087, 2.087, 1.476], [-6.262, 4.174, 2.952], [2.087, 4.174, 2.952], [-2.087, 4.174, 2.952], [0.0, 4.174, 4.428], [-4.174, 4.174, 4.428], [0.0, 0.0, 4.428], [-4.165, 2.088, 5.905], [-4.178, 6.27, 5.934], [0.026, 2.077, 5.93], [2.097, 2.087, 7.452], [-2.081, 2.036, 7.385], [-2.069, 6.318, 7.39], [2.008, 4.191, 8.97], [-6.153, 4.16, 8.972], [-2.051, 4.179, 8.951], [-0.031, 4.532, 10.536], [-4.09, 3.857, 10.488], [-1.658, 1.942, 11.09], [-2.452, 6.447, 11.181], [-6.238, 6.276, 11.141], [-4.138, 8.374, 11.482], [-2.021, 6.289, 13.907], [-2.077, 2.134, 13.787], [-6.206, 6.256, 13.928], [0.034, 4.18, 13.928], [-4.115, 4.203, 13.753], [-4.181, 8.4, 14.11], [-1.928, 6.227, 16.701], [-2.458, 2.246, 16.435], [-5.828, 5.762, 16.574], [-4.47, 8.576, 17.409], [-3.582, 4.126, 18.821], [0.228, 3.712, 17.933], [-3.956, 4.575, 21.949], [-4.831, 1.227, 20.665], [2.752, 2.608, 19.898], [-6.78, 3.736, 19.901], [-1.337, 1.788, 20.334], [-1.216, 5.917, 23.993], [-2.048, 2.422, 23.715], [0.454, -0.128, 23.183], [-4.985, 5.273, 24.912], [1.156, 3.286, 22.703]]}}], "notes_on_the_results": {"notes": ["in cell 1 the two interfaces together are rich in the semiconductor's anions, as the search could choose among a face's endings and add atoms; a real contact with fewer to draw on could have another barrier", "at electron barriers under 0.09 eV the Fermi level is inside r²SCAN's own conduction band, whose electrons may hold the barrier up", "in its cell the two crystals have mixed, so the interface isn't abrupt: the barrier there is that of the mixed layer found, and not of the contact's own crystal and face, and the interface energy includes the heat of that reaction, as far as this thin cell and short search let it go", "the search could add or remove atoms at the chemical potentials given, as if from a reservoir, and the interface energy includes what that gained; had the two crystals been their only source, with pure elements left over, the same cells would give −3.61 J/m², or less if those elements reacted in turn", "in cell 1 the thin contact has sheared, changed its structure or lost its order, as most atoms in its middle have left its crystal's sites, and the interface energy includes what that gained"]}, "run_times": ["structure search with the learned potential PET-MAD, 2 runs (84 to 148 atoms): 427 to 811 s each on 16 vCPUs (AMD EPYC).", "r²SCAN relaxation in our DFT code (84 atoms): 134 s on 16 vCPUs (Intel Xeon).", "r²SCAN single point in our DFT code (84 atoms): 698 s on 16 vCPUs (Intel Xeon)."]}